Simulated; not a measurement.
{"formula": "VO", "space_group": "Fm-3m", "property": "sound speeds, the Debye temperature, and rough estimates of the thermal conductivity", "method": {"name": "Christoffel's equation for sound, starting from the crystal as relaxed in LDA", "program": "dft", "in_general": "The elastic constants, from strained cells in the ground state's own method, give the speeds and the Debye temperature. Cahill's model gives the conductivity of a glass, and Slack's formula a rough one for the crystal, with no scattering calculated and the anharmonicity guessed from Poisson's ratio. In our test on 51 measured crystals, with r²SCAN's elastic constants, Slack's was typically off by a factor of 2.6, either way. The ground state's own program gives the stresses. Our own scripts fit the elastic constants to them, and apply the published formulas.", "caveats": ["The ground state's runs didn't search the filling of the open d or f shell, so a state of lower energy, perhaps with a gap, may have been missed.", "Real VO has many of both its V and its O sites empty. This is the ideal structure, with none empty."]}, "values": {"longitudinal_sound_speed_of_a_polycrystal_in_km/s": null, "shear_sound_speed_of_a_polycrystal_in_km/s": null, "Debye_mean_of_the_sound_speeds_in_km/s": null, "highest_sound_speed_in_any_direction_in_km/s": null, "lowest_sound_speed_in_any_direction_in_km/s": null, "acoustic_impedance_of_a_polycrystal_in_MRayl": null, "Debye_temperature_from_the_elastic_constants_in_K": null, "least_lattice_thermal_conductivity_at_300_K_by_Cahill's_model_in_W/(m_K)": null, "lattice_thermal_conductivity_at_300_K_by_Slack's_formula_in_W/(m_K)": null}, "structure": {"cell": {"a": 4.12}, "sites": [["V", "4a", 0, 0, 0], ["O", "4b", 0.5, 0.5, 0.5]], "relaxed_in": "LDA", "starting_structure": "a calculated one from the Materials Project"}, "notes_on_the_results": {"notes": ["Sound, from the elastic constants by the DFT code's LDA: not settled. A strained cell lies 0.8 meV per atom lower than it would if its stress were linear in the strain, so the stresses give no reliable elastic constants. That can happen where a strain lets an open shell's orbitals or spins settle into another state, or where the crystal is near an instability."]}, "run_times": {"this_calculation": ["LDA relaxation in a fixed cell for the elastic constants, 5 runs (4 atoms, 11,250 k-points, spin-polarised, 1 step): 7 to 26 s each on 16 vCPUs (AMD EPYC), summing to 75 s."]}}